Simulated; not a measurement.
{"material": "amorphous Si₅₆B₃₄Mg₁₀ oxide", "family": "silicate glasses and oxynitrides", "design": {"base": "Si", "second": "B", "second_percent": 34, "third": "Mg", "third_percent": 10, "fourth": null, "fourth_percent": 0, "nitrogen": 0}, "nominal_atomic_percent": {"B": 12.45, "Mg": 3.66, "O": 63.37, "Si": 20.51}, "method": "The learned potential PET-MAD-S 1.6 cooled 6 melts of about 97 atoms (starting temperature 4100 to 4500 K) at 110 to 120 K/ps, with its pressure corrected to DFT's, to 45% of their starting temperature, and then to 300 K in a few ps. r²SCAN+rVV10 then relaxed each glass's atoms and volume at 0 K. Springs kept the hot anions from pairing. So fast a quench leaves more disorder than a real glass has, and the composition may really crystallise or unmix. VASP then calculated the cells in r²SCAN+rVV10 at one k-point, without spin. A cell counts as relaxed if no force is over 0.15 eV/Å. A learned potential proposes how the ions follow a strain or a field, and directions in which it slides are pinned. That can leave one cell's modulus a fifth too high. The moduli are Voigt's averages, an upper bound. Neighbours are counted within 1.32 times the cation's usual distance to its three nearest anions, and their means are over the cations. The mean bond length averages each kind of bond's median. The formation energy is from the elements' crystals and molecules, whose runs had their own cutoff and k-meshes, with no correction. The electrons' responses are plain r²SCAN's. The spectrum is of independent electrons on a finer mesh, with the empty bands raised by HSE06's shift. Tauc's line is fitted where α is 30,000 to 200,000 per cm, and no gap is given where it ends well below the cells' lowest transitions. The index is at 633 nm, from ε∞ in a finite field, with that spectrum's dispersion.", "check_against_measurements": {"summary": "Against measurements on dense films and bulk glasses of oxides and oxynitrides, this method's mean error, and its root-mean-square error in a change, were: density 1% low and 5% (45 cases); Young's modulus 18% low and 21% (29 cases); index 1% high and 3% (34 cases); dielectric constant κ 3% low and 37% (76 cases); Tauc gap 13% low and 23% (31 cases, and 1 with no value). Over amorphous materials of all sorts, they were 1% high and 2% for 50 bond lengths, and 1% high and 13% for 53 coordination numbers. No formation energy or thermal conductivity was compared.", "properties": {"density": {"bar": "met", "least_change_taken_as_resolved": "12%"}, "Young's modulus": {"bar": "missed, with an error in a change of 21% (23% among films), against a bar of 11% and 64% for predicting no change", "least_change_taken_as_resolved": "26%"}, "refractive index": {"bar": "missed, with an error in a change of 4.1% among films, against a bar of 3.5% and 19% for predicting no change", "least_change_taken_as_resolved": "7%"}, "dielectric constant κ": {"bar": "missed, with an error in a change of 37% (45% among films), against a bar of 15% and 90% for predicting no change", "least_change_taken_as_resolved": "57%"}, "Tauc gap": {"bar": "missed, with an error in a change of 23%, against a bar of 9% and 39% for predicting no change", "least_change_taken_as_resolved": "26%"}, "mean bond length": {"bar": "missed, with an error in a change of 2.7% among films, against a bar of 2% and 22% for predicting no change", "least_change_taken_as_resolved": "4%"}, "mean coordination number": {"bar": "missed, with an error in a change of 13% (15% among films), against a bar of 10% and 69% for predicting no change", "least_change_taken_as_resolved": "17%"}}}, "caution": "Some of these results are doubtful; see the notes after them.", "density_g_per_cm3": {"mean": 2.142, "standard_error": 0.023, "cells": 6}, "youngs_modulus_gpa": {"mean": 48.293, "standard_error": 3.325, "cells": 5}, "refractive_index": {"mean": 1.474, "standard_error": 0.008, "cells": 4}, "static_dielectric_constant": {"mean": 4.127, "standard_error": 0.131, "cells": 4}, "tauc_gap_ev": {"mean": 7.552, "standard_error": 0.057, "cells": 4}, "mean_coordination": {"mean": 3.71, "standard_error": 0.028, "cells": 6}, "mean_bond_length_angstrom": {"mean": 1.6, "standard_error": 0.008, "cells": 6}, "formation_energy_ev_per_atom": {"mean": -2.81, "standard_error": 0.005, "cells": 6}, "reuss_lower_bound_on_youngs_modulus_gpa": 38.582, "neighbours": {"B": {"O": {"number": 3.0, "median_distance_angstrom": 1.371}}, "Mg": {"O": {"number": 4.409, "median_distance_angstrom": 2.011}}, "O": {"B": {"number": 0.584, "median_distance_angstrom": 1.371}, "Mg": {"number": 0.262, "median_distance_angstrom": 2.011}, "Si": {"number": 1.3, "median_distance_angstrom": 1.62}}, "Si": {"O": {"number": 4.008, "median_distance_angstrom": 1.62}}}, "spectrum": {"note": "Near and below the gap it includes the defect states that so fast a quench leaves.", "photon_energy_ev": [6.6, 7.1, 7.6, 8.1, 8.6, 9.1, 9.6, 10.1, 10.6], "epsilon_2": [0.012, 0.032, 0.065, 0.103, 0.246, 0.494, 0.843, 1.347, 1.655]}, "notes_on_the_results": {"known_limit": "Over the 6 cells of amorphous Si₅₆B₃₄Mg₁₀ oxide, 4 of the 72 B atoms have only two neighbours. The learned potential's fast quench often leaves such atoms, so boron's coordination here, and the properties that depend on it, needn't be a real glass's.", "remarks": ["Cell 2 gave no elastic constants. They came out unstable, which this method's noise can cause.", "HSE06's highest filled and lowest empty levels at Γ, which may be a defect's, lie 6.03, 6.32, 6.10, 6.08 eV apart in the cells. It puts the six levels on each side of the gap 1.12 eV further apart, on average, than r²SCAN does.", "Tauc's line is fitted to the cells' mean r²SCAN spectrum of independent electrons, raised by that much, where α is 30,000 to 200,000 cm⁻¹. α first reaches 10,000 cm⁻¹ at 7.30 eV and 100,000 cm⁻¹ at 8.95 eV.", "The cells' own indices are 1.482, 1.464, 1.457, 1.492, and those cells' mean density is 2.154 g/cm³."]}, "run_times": ["melt and quench on the learned potential PET-MAD-S 1.6 (with VASP's single points, to correct its pressure), 6 runs (96 to 98 atoms): 7,489 to 9,082 s each on 4 vCPUs (AMD EPYC).", "r²SCAN+rVV10 relaxation in VASP, 6 runs (96 to 98 atoms): 270 to 369 s each on 16 vCPUs (AMD EPYC, Intel Xeon).", "r²SCAN response to a field in VASP, 4 runs (96 to 98 atoms): 1,292 to 2,083 s each on 16 vCPUs (AMD EPYC).", "r²SCAN response to a field in VASP (again, by damped steps, as the Born charges had missed their sum rule), 2 runs (96 to 98 atoms): 1,346 to 1,500 s each on 16 vCPUs (AMD EPYC).", "r²SCAN+rVV10 force constants in VASP, 4 runs (96 to 98 atoms): 392 to 869 s each on 16 vCPUs (AMD EPYC, Intel Xeon).", "r²SCAN+rVV10 elastic constants in VASP, 5 runs (96 to 98 atoms): 855 to 1,111 s each on 16 vCPUs (AMD EPYC, Intel Xeon).", "HSE06 levels in VASP, 4 runs (96 to 98 atoms): 127 to 220 s each on 16 vCPUs (AMD EPYC).", "r²SCAN optical spectrum in VASP, 4 runs (96 to 98 atoms): 481 to 703 s each on 16 vCPUs (AMD EPYC, Intel Xeon).", "r²SCAN+rVV10 elastic constants in VASP, with no result: 810 s on 16 vCPUs (AMD EPYC)."]}